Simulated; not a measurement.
{"formula": "SrZnOTe", "space_group": "Cmc2_1", "property": "band gap", "method": {"name": "HSE06, without phonons or spin–orbit coupling, but for the values that name the coupling", "program": "dft", "known_error": "In our tests on 150 semiconductors to which it gave 1 to 4 eV, HSE06 missed the measured gap by 0.3 eV on average, and was up to about 1 eV too narrow in ionic ones."}, "notes": ["The change that spin–orbit coupling makes to the gap is from HSE06 made self-consistent with it.", "In our tests on 16 gaps under 4 eV, HSE06 with the coupling was 0.2 eV narrower than measured on average, and it can be 1 eV narrower in an ionic crystal."], "caution": "The crystal's structure or ground state is in some doubt; see the notes after the results.", "values": {"band_gap_eV": 2.84, "gap_type": "direct", "valence_top_at": "Γ", "conduction_bottom_at": "Γ", "least_direct_gap_eV": 2.84, "band_gap_with_spin_orbit_eV": 2.7, "least_direct_gap_with_spin_orbit_eV": 2.7}, "structure": {"cell": {"a": 4.29, "b": 13.762, "c": 6.432}, "sites": [["Sr", "4a", 0, 0.1395, 0], ["Zn", "4a", 0, 0.4486, 0.129], ["O", "4a", 0, 0.4419, 0.4362], ["Te", "4a", 0, 0.1567, 0.5026]], "relaxed_in": "r²SCAN", "starting_structure": "a calculated one from the Open Quantum Materials Database"}, "ground_state": {"method": "r²SCAN", "program": "dft", "energy_above_hull_meV_per_atom": 47, "band_gap_eV": 2.42, "band_gap_with_spin_orbit_eV": 2.29, "magnetic_order": "none"}, "notes_on_the_results": {"notes": ["The remaining notes are on the crystal's structure and ground state.", "Another structure of this formula, one from OQMD in space group P6_3mc, lies 35 meV per atom below the crystal."]}, "run_times": {"this_property": ["HSE06 single point with band energies, 2 runs (8 atoms): 12 s (36 k-points, bands at 1 k-point) and 16 s (48 k-points, bands at 2 k-points) on 16 vCPUs (AMD EPYC).", "HSE06+SOC single point with band energies (8 atoms, 36 k-points, bands at 1 k-point): 76 s on 16 vCPUs (AMD EPYC).", "Together these used 28 vCPU-minutes."]}}